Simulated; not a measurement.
{"title": "Diffusion of Os through TiSi₂, by Ti vacancies", "series": ["Guests in TiSi₂, on the Ti site", "Os in silicides, on a metal's site"], "method": "Plane-wave PAW DFT in our DFT code, in a neutral periodic cell of the ideal crystal, of fixed size, at 0 K, with no zero-point energy or spin–orbit coupling. The learned potential PET-OMat-S 1.0 proposed starting structures, and gives none of the values. r²SCAN relaxed them with quicker settings: a 2×2×2 k-mesh, a smearing of 0.2 eV, coarser grids, larger cores for a host's late metals, and plane waves that fade out around 390 eV. r²SCAN's energies are single points at those structures, on a 6×6×5 mesh (interpolated from a coarser one) with that cutoff at 570 eV and a search for lower electronic and magnetic states, and are extrapolated from a smearing of 0.1 eV to none. PBEsol, RPBE and optB86b-vdW gave single points on the coarse mesh, with spin only where r²SCAN has moments and with those structures stretched to each one's own lattice, and take r²SCAN's correction for the mesh.", "search": "The potential found 19 forms and tried 85 paths between them. r²SCAN then made 24 relaxations, screened the saddles that could matter by single points, and made 14 climbing-image elastic bands, from bent starts. No saddle's vibrations were calculated. The search allows one vacancy, within 5.8 Å of the guest, and at most one host atom on a wrong site, so it leaves out clusters of vacancies. This is diffusion through the perfect lattice, while in a real film grain boundaries are often much faster.", "definitions": "The migration barrier is the highest saddle of the lowest path found on which the guest can travel without end, over the defect's lowest form. The pair has to travel as a whole, so the vacancy must also get round the guest, or leave it and come back. A binding energy is positive where the two attract. The activation energies are the highest saddle over the lone guest on its site, with and without the cost of making the vacancy, and hold at low temperature while few guests are paired. But where a vacancy costs less than the binding energy, most guests on these sites are paired in equilibrium, so the one with equilibrium vacancies counts from the pair, and equals the migration barrier. Clusters aren't allowed for. A guest that prefers another sort of site has to pay that difference too. A removed host atom goes to a reservoir at either of two limits. Each is where the host meets that pure element (hexagonal close-packed Ti; diamond-cubic Si) or, if that comes first, where the other element's vacancies cost nothing. Each method has its own limits, which are named as in r²SCAN. These are outer bounds, which ignore antisites, the host's other compounds and any that the guest would form. A relaxation volume is by how much the defect would swell the crystal at a fixed shape (which the bulk modulus also assumes), and directions are on the conventional cell's three axes.", "known_errors": "Against measurements, the main method's activation energies with equilibrium vacancies, taken at a pure element's chemical potential or midway between the two and not at these records' narrower limits, were 51% off on average (2.25 eV, and at worst 101% too high, for Mo in MoSi₂) for 10 cases in TiC, ZrC, NbC, NiAl, MoSi₂, TiSi₂, CoSi₂ and TiN, and 9 were too high. That misses our mark for the values. The other functionals erred alike. The cell's size and the search's limits explain a part. The rest, which wasn't tested, is probably that real samples are off stoichiometry, and diffuse by clusters of defects or along boundaries. So diffusion in a real film may be many decades faster. The barrier wasn't checked apart from the other terms. In tests, a final mesh 1.6 times as dense moved 9 barriers by 0.01 eV on average (0.4% of their size, and 0.03 eV at most), and 21 vacancies' formation energies by 0.03 eV on average (1.4% of their size, and 0.13 eV at most). Cells of twice the size moved 14 barriers by 0.09 eV on average (3.0% of their size, and 0.39 eV at most), and 12 vacancies' formation energies by 0.07 eV on average (2.3% of their size, and 0.29 eV at most). VASP in our DFT code's place moved 7 barriers by 0.01 eV on average (0.3% of their size, and 0.02 eV at most), and 4 vacancies' formation energies by 0.01 eV on average (0.3% of their size, and 0.02 eV at most). The search can miss a lower path or form. Of 53 routes that a test searched again, twice as hard and with other potentials, 4 ended with a saddle or a resting form over 0.1 eV lower, and 2 with one that much higher, by up to 23% of the barrier. Binding energies are less sure in proportion. The denser mesh moved 7 of them by 0.03 eV on average (9% of their size, and 0.06 eV at most), and the larger cells moved 10 by 0.04 eV (10%, and 0.14 eV at most).", "host": {"name": "TiSi₂", "structure": "the C54 phase", "space_group": "Fddd (70)", "r²SCAN lattice constants, Å": [4.779, 8.227, 8.523], "r²SCAN bulk modulus, GPa": 151, "supercell": "96 sites, at least 11.85 Å from their images", "formation energy, eV per atom": {"r²SCAN": -0.53, "PBEsol": -0.67, "RPBE": -0.52, "optB86b-vdW": -0.55}, "r²SCAN mean Bader charges, e": {"Ti": 1.25, "Si": -0.62}, "r²SCAN chemical potentials, in eV from the pure elements'": {"Ti-rich": {"Ti": 0.0, "Si": -0.79}, "Si-rich": {"Ti": -1.59, "Si": 0.0}}}, "values": {"migration barrier, eV": {"r²SCAN": 4.5, "PBEsol": 4.62, "RPBE": 4.15, "optB86b-vdW": 4.27}, "vacancy's formation energy, eV": {"against pure Ti": {"r²SCAN": 4.16, "PBEsol": 4.15, "RPBE": 3.81, "optB86b-vdW": 3.96}, "Ti-rich": {"r²SCAN": 4.16, "PBEsol": 4.15, "RPBE": 3.81, "optB86b-vdW": 3.96}, "Si-rich": {"r²SCAN": 2.57, "PBEsol": 2.14, "RPBE": 2.26, "optB86b-vdW": 2.3}}, "activation energy with equilibrium vacancies, eV": {"Ti-rich": {"r²SCAN": 8.25, "PBEsol": 8.4, "RPBE": 7.59, "optB86b-vdW": 7.86}, "Si-rich": {"r²SCAN": 6.66, "PBEsol": 6.39, "RPBE": 6.04, "optB86b-vdW": 6.21}}, "binding energy of the lowest pair, eV": {"r²SCAN": 0.41, "PBEsol": 0.37, "RPBE": 0.37, "optB86b-vdW": 0.36}, "activation energy at a fixed concentration of vacancies, eV": {"r²SCAN": 4.09, "PBEsol": 4.25, "RPBE": 3.78, "optB86b-vdW": 3.91}, "r²SCAN binding energy of a pair 4.78 Å apart, partly with the quicker settings, eV": 0.03, "the path's highest hop that moves the guest": {"in which": "the guest moves 3.18 Å", "its top over the lowest pair, eV": {"r²SCAN": 4.5, "PBEsol": 4.62, "RPBE": 4.15, "optB86b-vdW": 4.27}}, "directions": "That barrier is for travel along [0 1 1] or any equivalent. A vacancy that goes further than 5.8 Å from the guest wasn't tried, and might open more directions at that barrier.", "migration barrier in all three dimensions (an upper bound), eV": {"r²SCAN": 4.63, "PBEsol": 4.96, "RPBE": 4.46, "optB86b-vdW": 4.62}, "agreement": "r²SCAN, PBEsol, RPBE and optB86b-vdW put the migration barrier from 4.15 to 4.62 eV, a spread of 10% of r²SCAN's value."}, "rates": {"about": "Each is log₁₀ of a rate in s⁻¹, as ν exp(−E/kT) with that functional's energy. ν is 3.3 THz, the frequency in a sine-shaped well of the limiting hop's r²SCAN height, length and mass. That leaves out the entropy and the number of equivalent hops, which can add two or more decades, and an error of 0.1 eV is 0.75 decades at 400 °C.", "one pair's passages over the highest saddle": {"100 °C": {"r²SCAN": -48.2, "PBEsol": -49.9, "RPBE": -43.6, "optB86b-vdW": -45.1}, "400 °C": {"r²SCAN": -21.2, "PBEsol": -22.1, "RPBE": -18.6, "optB86b-vdW": -19.4}, "800 °C": {"r²SCAN": -8.6, "PBEsol": -9.2, "RPBE": -7.0, "optB86b-vdW": -7.5}}}, "the lowest form, in r²SCAN": {"form": "The guest is on a site of Ti, 0.02 Å from its centre. Empty site: Ti (3.2 Å from the guest).", "guest's nearest atoms' distances, Å": {"Si": [2.51, 2.52, 2.53, 2.55, 2.68, 2.76, 2.77, 2.77, 2.77, 2.79], "Ti": [3.18, 3.2, 3.22]}, "guest's Bader charge, e": -1.15, "guest's Bader volume, Å³": 19.9, "guest's moment, μB": 0.0, "relaxation volume, Å³": -9.9, "atoms around the guest (x y z from it, Å)": "Si -1.17 -0.75 -2.09; Si -1.19 0.75 2.10; Si 1.23 -0.77 2.08; Si 1.21 0.76 -2.11; Si 0.10 -2.67 -0.10; Si -2.40 -1.36 0.02; Si 2.41 1.35 0.01; Si -2.40 1.37 -0.03; Si 2.35 -1.46 -0.11; Si 0.01 2.79 -0.01; Ti -1.17 -2.07 2.11; Ti -1.18 2.07 -2.14; Ti 1.20 2.08 2.14"}, "the highest saddle, in r²SCAN": {"on a hop in which": "the guest moves 3.18 Å", "guest's nearest atoms' distances, Å": {"Si": [2.25, 2.31, 2.46, 2.51, 2.53, 2.59, 2.73]}, "guest's Bader charge, e": -1.66, "guest's Bader volume, Å³": 22.7, "guest's moment, μB": 0.0, "relaxation volume, Å³": 4.2, "atoms around the guest (x y z from it, Å)": "Si 1.59 -1.48 0.55; Si 0.02 1.64 -1.63; Si 1.26 1.90 0.90; Si -2.21 -0.16 -1.19; Si -1.00 -2.21 0.71; Si -0.12 -0.14 2.58; Si 2.32 -0.19 -1.41; Si -1.18 3.31 0.84"}, "path": {"about": "Energies here are r²SCAN's with the quicker settings, over form A, which is the lowest with the final ones. These hops can be repeated without end, and each round advances the guest by 2.96 Å along [0 1 1] on average.", "forms": {"A": {"energy, eV": 0.0, "form": "The guest is on a site of Ti, 0.02 Å from its centre. Empty site: Ti (3.2 Å from the guest)."}, "B": {"energy, eV": 0.28, "form": "The guest is on a site of Ti, 0.01 Å from its centre. Empty site: Ti (4.9 Å from the guest)."}, "C": {"energy, eV": 0.59, "form": "The guest is on a site of Ti, 0.08 Å from its centre. Empty site: Ti (4.7 Å from the guest)."}, "D": {"energy, eV": 0.31, "form": "The guest is on a site of Ti, 0.03 Å from its centre. Empty site: Ti (4.8 Å from the guest)."}}, "hops": [{"from": "A", "to": "B", "in which": "an atom of Ti moves 3.26 Å", "top, eV": 4.18}, {"from": "B", "to": "C", "in which": "an atom of Ti moves 3.25 Å", "top, eV": 4.22}, {"from": "C", "to": "D", "in which": "an atom of Ti moves 3.27 Å", "top, eV": 4.23}, {"from": "D", "to": "A", "in which": "an atom of Ti moves 3.25 Å", "top, eV": 3.99}, {"from": "A", "to": "A", "in which": "the guest moves 3.18 Å", "top, eV": 4.47}]}, "run_times": ["r²SCAN relaxation of the perfect supercell, in our DFT code (96 atoms): 31 s on 16 vCPUs (AMD EPYC).", "r²SCAN single points at the full cutoff, on the fine mesh with a search for lower electronic states, and on the coarse mesh, in our DFT code, 2 runs (95 to 96 atoms): 706 to 826 s each on 16 vCPUs (AMD EPYC).", "single points in PBEsol, RPBE, optB86b-vdW, in our DFT code, 2 runs (95 to 96 atoms): 166 to 179 s each on 8 vCPUs (Intel Xeon).", "relaxations of a reference crystal or molecule in each functional, in our DFT code, 8 runs (2 to 8 atoms): 11 to 185 s each on 8 vCPUs (AMD EPYC, Intel Xeon).", "a search for forms and paths with the learned potential PET-OMat-S 1.0, which only proposes structures (95 atoms): 1,024 s on 8 vCPUs (AMD EPYC).", "a stretch of the search for the lowest path, which is many r²SCAN relaxations and elastic bands, in our DFT code (95 atoms): 309 s on one H100.", "r²SCAN single points at the full cutoff, on the fine mesh with a search for lower electronic states, and on the coarse mesh, in our DFT code, 7 runs (95 to 96 atoms): 27 to 43 s each on one H100.", "single points in PBEsol, RPBE, optB86b-vdW, in our DFT code, 2 runs (95 to 96 atoms): 9 to 30 s each on one H100.", "a search for single sites' forms with the learned potential PET-OMat-S 1.0, which only proposes structures, 2 runs (95 to 96 atoms): 45 to 209 s each on 4 vCPUs (AMD EPYC).", "r²SCAN relaxations of one site, in our DFT code, 2 runs (95 to 96 atoms): 107 to 169 s each on 8 vCPUs (AMD EPYC, Intel Xeon 6975P-C)."]}